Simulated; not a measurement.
{"formula": "Cs5BrCl4", "space_group": "I4/m", "property": "spin–orbit splittings at the band edges", "method": {"name": "r²SCAN with spin–orbit coupling", "program": "dft", "known_error": "In our tests on 11 semiconductors with no atom heavier than tellurium, r²SCAN's split-off energies were typically 5% under the measured ones (in Carrier and Wei, arXiv:cond-mat/0403409), while its gaps are usually too narrow, and its spin splittings have had only one test against measurement (Sakano et al., arXiv:1205.3005)."}, "notes": ["The bands, and so the gap, were made self-consistent with spin–orbit coupling, with no atom moved.", "The crystal has an inversion, which with time reversal keeps every level twofold, so no band's spins are split.", "Coordinates of k are in the reciprocal axes of the conventional cell.", "The remaining notes are on the crystal's structure and ground state.", "The gap of a halide in r²SCAN+rVV10 is typically 25 to 35% too narrow, by our tests."], "values": {"r²SCAN_gap_without_the_coupling_eV": 5.18, "r²SCAN_gap_with_the_coupling_eV": 5.1, "valence_top_at": "zone-boundary point k = (0.5, 0.5, 0)", "conduction_bottom_at": "Γ", "valence_spin_splitting_meV": 0, "valence_spin_splitting_coefficient_α_eV_Å": 0, "conduction_spin_splitting_meV": 0, "conduction_spin_splitting_coefficient_α_eV_Å": 0}, "structure": {"cell": {"a": 11.039, "c": 6.992}, "sites": [["Cs", "2a", 0, 0, 0], ["Cs", "8h", 0.1924, 0.3969, 0], ["Br", "2b", 0, 0, 0.5], ["Cl", "8h", 0.1033, 0.7, 0]], "relaxed_in": "r²SCAN+rVV10", "starting_structure": "a calculated one from the Alexandria database"}, "ground_state": {"method": "r²SCAN+rVV10", "program": "dft", "energy_above_hull_meV_per_atom": 42, "magnetic_order": "none"}, "notes_on_the_results": {"notes": ["Without the coupling, the valence edge at the zone-boundary point k = (1, 0, 0) has three levels within 182 meV. With it, the second pair of levels there lies 124 meV lower than the first, and the third 408 meV lower. The closest fit to one threefold level has a split-off energy of 319 meV. That doesn't count as a value, since without the coupling another level lies only 173 meV beyond them, and may be among those pairs.", "Without the coupling, the conduction edge isn't a threefold level that lies clear of the other bands, so it gets no split-off energy."]}, "run_times": {"this_property": ["r²SCAN single point, 2 runs (10 atoms): 10 s (24 k-points) and 14 s (96 k-points) on 4 vCPUs (Intel Xeon).", "r²SCAN single point with band energies, 2 runs (10 atoms, 24 k-points): 12 s (bands at 6 k-points) and 22 s (bands at 37 k-points) on 4 vCPUs (Intel Xeon).", "r²SCAN+SOC single point with band energies (10 atoms, 24 k-points, with a search for the band edges over many further k-points): 16 s on 16 vCPUs (Intel Xeon).", "Together these used 8.1 vCPU-minutes."]}}